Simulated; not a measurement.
{"formula": "CsNiPO4·6H2O", "space_group": "F-43m", "property": "orbital make-up of the electronic states", "method": {"name": "r²SCAN+U (U = 2.4 eV on Ni), with Löwdin's projections of the states", "program": "our DFT code", "known_error": "In our tests on eleven compounds of Cr to Ni, VASP's U, which acts on other orbitals than our DFT code's, gave the d states 1 to 9 points more of the valence edge, in one made the lowest empty state another band's, and moved the d states' centre up by up to 0.4 eV and the anion's p down by up to 0.6 in the five where those were compared, while another choice of orbitals often changes a share by 10 to 60% of itself."}, "notes": ["Our DFT code projects the states on free atoms' orbitals, made orthogonal by Löwdin's method, and our own script averages over energy, so counts and shares are approximate.", "A shell's centre is the mean energy of the middle 80% of its filled states, over all its element's atoms, and its marks are the means around their 10% and 90% points. Its count includes its share of the bonds, so a formally empty shell has one too.", "What a shell has below the lowest energy that is counted, as in the 2s bands of N, O and F, is left out, so its count can be short.", "Energies are from the valence-band top, and states are counted down to −12 eV, or −17 for Cs 5p. A shell may have gaps between its marks, so its centre is a mean and needn't be a level. Weight in a distant band can pull a mark far out, and the centre too.", "The U lowers the filled states of the shell that it acts on and raises the empty ones, so these figures depend on its size.", "The shares of the highest filled and the lowest empty state are means over any states that are degenerate with them. Those within 0.3 eV can differ, since a flatter band nearby can outweigh that state.", "The rest of the states lies in shells that aren't named, such as most elements' outer s, or in no orbital, as between the atoms. Most metals' empty p shells aren't projected on, so their neighbours' counts and shares take in part of that weight.", "The empty d shell of Cs isn't projected on, so the other atoms' shares take in part of that weight.", "These states are calculated without spin–orbit coupling, which would split Cs 5p.", "The remaining notes are on the crystal's structure and ground state.", "In our tests on oxides of divalent Mn or Ni, the gap in r²SCAN with a U was mostly too narrow, by up to 1.8 eV.", "r²SCAN+U can choose the wrong magnetic order, or give one to a crystal that really has none."], "caution": "The crystal's structure or ground state is in some doubt; see the notes after the results.", "values": {"filled_shells": {"Cs 5p": {"electrons_per_atom": 6.0, "centre_eV": -6.51, "lower_mark_eV": -6.5, "upper_mark_eV": -6.5}, "Ni 3d": {"electrons_per_atom": 8.2, "centre_eV": -1.72, "lower_mark_eV": -4.7, "upper_mark_eV": -0.4}, "H 1s": {"electrons_per_atom": 0.4, "centre_eV": -7.03, "lower_mark_eV": -8.0, "upper_mark_eV": -3.9}, "P 3p": {"electrons_per_atom": 1.1, "centre_eV": -4.4, "lower_mark_eV": -6.6, "upper_mark_eV": -2.7}, "O 2p": {"electrons_per_atom": 5.1, "centre_eV": -3.11, "lower_mark_eV": -7.4, "upper_mark_eV": -0.5}}, "shares_within_0.3_eV_of_the_valence_band_top_percent": {"O 2p": 88, "Ni 3d": 10, "the rest": 1}, "shares_within_0.3_eV_of_the_conduction_band_bottom_percent": {"Ni 3d": 85, "O 2p": 7, "H 1s": 2, "the rest": 6}, "shares_of_the_highest_filled_state_percent": {"O 2p": 84, "Ni 3d": 14, "the rest": 2}, "shares_of_the_lowest_empty_state_percent": {"Ni 3d": 80, "H 1s": 5, "O 2p": 5, "the rest": 10}, "other_spins_edge_below_the_valence_band_top_eV": 0.1, "other_spins_edge_above_the_conduction_band_bottom_eV": 0.17, "top_and_bottom_have_opposite_spins": true}, "structure": {"cell": {"a": 9.995}, "sites": [["Cs", "4a", 0, 0, 0], ["Ni", "4c", 0.25, 0.25, 0.25], ["H", "48h", 0.1917, 0.1917, 0.5103], ["P", "4b", 0.5, 0.5, 0.5], ["O", "16e", 0.5893, 0.5893, 0.5893], ["O", "24g", 0.0446, 0.25, 0.25]], "relaxed_in": "r²SCAN+U (U = 2.4 eV on Ni)", "starting_structure": "a calculated one from the Materials Cloud three-dimensional crystals database, as copied in the data set Massive Atomic Diversity"}, "ground_state": {"method": "r²SCAN+U", "program": "our DFT code", "energy_above_hull_meV_per_atom": 0, "magnetic_order": "ferromagnetic", "kind_of_order_is_decided_in_this_method": false}, "notes_on_the_results": {"notes": ["The highest energy at which Cs 5p holds most of the states is −6.46 eV, with no empty range between that and the next filled states.", "The remaining notes are on the crystal's structure and ground state.", "The magnetic order is undecided, since the lowest states are too close to rank with confidence. The spins lie 7.1 Å or more apart and hardly couple, so they would be paramagnetic at all but the lowest temperatures.", "The gap depends on the order: in r²SCAN+U and on the same k-points, another state, with opposed spins and no net moment, has a gap that is 0.05 eV wider."]}, "run_times": {"this_property": ["Our DFT code, r²SCAN+U single point with density of states (25 atoms, 5×5×5 k-mesh, 10×10×10 k-mesh for the density of states, spin-polarised): 29 s on 16 vCPUs (AMD EPYC)."]}}